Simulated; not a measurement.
{"formula": "LaNbSi", "space_group": "P4/nmm", "property": "relaxed structure and formation energy", "method": {"name": "r²SCAN", "program": "dft", "known_error": "On alloys and other crystals with few anions or none in our tests, it missed measured formation enthalpies by 0.05 eV per atom and volumes by 1.5% on average. Its competing phases and elements may have used any of our builds. Put on one zero, their energies agreed within 0.13 meV per atom in nine of ten, but about one magnetic run in fifty ended in another state."}, "notes": ["A learned potential took the relaxation's first steps, and DFT finished it. No distortion of lower symmetry was looked for, except any that an order of spins or orbitals brings, so the crystal may be unstable against one.", "In our tests the cohesive energies of 22 transition metals missed by 0.4 eV per atom on average, and a compound carries its elements' errors in proportion.", "The states at the Fermi level are averaged over about 0.1 eV.", "The formation energy is relative to double hcp La, bcc Nb and diamond Si.", "Our list of phases has no other structure of this formula, so none was compared."], "caution": "Some of these results are doubtful; see the notes after them.", "values": {"formation_energy_eV_per_atom": -0.609, "energy_above_hull_meV_per_atom": 25, "cohesive_energy_eV_per_atom": 5.62, "band_gap_eV": 0.0, "states_at_fermi_level_per_eV_per_atom": 0.49, "unenhanced_sommerfeld_coefficient_mJ_per_K2_per_mol_of_atoms": 1.15, "density_g_per_cm3": 6.15, "volume_Å3_per_atom": 23.39, "magnetic_order": "antiferromagnetic", "kind_of_order_is_decided_in_this_method": true, "net_moment_μB_per_formula_unit": 0.0, "dimensions_of_bonding": 3, "is_polar": false, "nearest_neighbours_Å": {"Nb–Si": 2.71, "La–Si": 3.11}, "neighbours": {"La": "5 Si (4 at 3.11 and 1 at 3.71 Å), 4 Nb at 3.59 Å and 4 La at 3.84 Å", "Nb": "4 Si at 2.71 Å, 4 Nb at 2.88 Å and 4 La at 3.59 Å", "Si": "4 Nb at 2.71 Å and 5 La (4 at 3.11 and 1 at 3.71 Å)"}, "lowest_mixture_of_other_formulas": [{"formula": "Nb5Si3", "space_group": "I4/mcm", "share_of_atoms": 0.533, "formation_energy_eV_per_atom": -0.738, "structure_is_from": "the Materials Project"}, {"formula": "La5Si3", "space_group": "I4/mcm", "share_of_atoms": 0.356, "formation_energy_eV_per_atom": -0.676, "structure_is_from": "the Materials Project"}, {"formula": "La", "share_of_atoms": 0.111}], "energy_above_that_mixture_meV_per_atom": 25}, "structure": {"origin_choice": 2, "cell": {"a": 4.078, "c": 8.441}, "sites": [["La", "2c", 0.25, 0.25, 0.3502], ["Nb", "2a", 0.75, 0.25, 0], ["Si", "2c", 0.25, 0.25, 0.7894]], "relaxed_in": "r²SCAN", "before_relaxation": {"source": "a calculated one from the Alexandria database", "space_group": "P4/nmm", "origin_choice": 2, "cell": {"a": 4.067, "c": 8.385}, "sites": [["La", "2c", 0.25, 0.25, 0.3506], ["Nb", "2a", 0.75, 0.25, 0], ["Si", "2c", 0.25, 0.25, 0.785]]}}, "notes_on_the_results": {"notes": ["The hull is built from a list of measured and predicted phases of these elements, in the same method. Most of those were relaxed by a learned potential and then loosely by DFT, which in a few left the potential's cell as it was. Unlike the crystal, the competing phases and elements weren't searched for opposed orders of spins that no one atom holds, which could lower some of them.", "The relaxed crystal is itself among the listed phases, one from Alexandria.", "Each spin is spread over several atoms or lies between them. The spin density's absolute value adds up to 0.59 μB per formula unit, and the moments within atomic spheres, without their signs, to 0.13. The state that counts as parallel spins has a net moment of 0.59 μB per formula unit. DFT often gives a metal weak moments that the real one lacks, so this one's may not be real.", "In its magnetic order, a distortion strains the crystal by up to 0.6% and shifts atoms by up to 0.02 Å, which is averaged out in the structure that is given."]}, "run_times": {"relaxation_and_ground_state": ["The learned potential PET-MAD, first guess at the structure, which DFT may not use (6 atoms): 15 s on 4 vCPUs (AMD EPYC).", "r²SCAN single point, 10 runs: from 7 s (6 atoms, 294 k-points, spin-polarised, light settings) to 53 s (12 atoms, 196 k-points, spin-polarised, light settings) on 4 vCPUs, summing to 2.8 min.", "r²SCAN single point, 4 runs (spin-polarised): from 13 s (12 atoms, 288 k-points) to 38 s (24 atoms, 96 k-points, light settings) on 16 vCPUs (AMD EPYC), summing to 83 s.", "r²SCAN relaxation (6 atoms, 294 k-points, spin-polarised, 5 steps): 27 s on 4 vCPUs (Intel Xeon 6975P-C).", "r²SCAN relaxation (12 atoms, 288 k-points, spin-polarised, 4 steps): 24 s on 16 vCPUs (AMD EPYC).", "r²SCAN single point, 13 runs (spin-polarised): from 10 s (6 atoms, 100 k-points, light settings) to 3.8 min (12 atoms, 288 k-points) on 4 vCPUs (Intel Xeon), summing to 11 min.", "r²SCAN relaxation, 2 runs (12 atoms, spin-polarised): 2.9 min (168 k-points, 5 steps) and 3.1 min (144 k-points, 6 steps) on 4 vCPUs (Intel Xeon).", "r²SCAN relaxation (12 atoms, 288 k-points, spin-polarised, 4 steps): 2.1 min on 16 vCPUs (Intel Xeon).", "r²SCAN single point with band energies (12 atoms, 288 k-points, bands at 251 k-points, spin-polarised): 2.9 min on 4 vCPUs (Intel Xeon).", "Together these used 2.6 vCPU-hours."]}}